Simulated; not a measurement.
{"formula": "BaAu2GaSn", "space_group": "P4/nmm", "property": "relaxed structure and formation energy", "method": {"name": "r²SCAN", "program": "our DFT code", "known_error": "On alloys and other crystals with few anions or none in our tests, it missed measured formation enthalpies by 0.05 eV per atom and volumes by 1.5% on average. Its competing phases and elements may have used any of our builds. Put on one zero, their energies agreed within 0.13 meV per atom in nine of ten, but about one magnetic run in fifty ended in another state."}, "notes": ["A learned potential took the relaxation's first steps, and DFT finished it. No distortion of lower symmetry was looked for, except any that an order of spins or orbitals brings, so the crystal may be unstable against one.", "The values with spin–orbit coupling rest on a further run, with no atom moved. All the others leave it out. In our tests on six compounds, our DFT code and VASP differed by 0.01 eV per atom on average in the coupling's effect on the formation energy.", "The hull is built from a list of measured and predicted phases of these elements, in the same method. Most of those were relaxed by a learned potential and then loosely by DFT, which in a few left the potential's cell as it was.", "In our tests the cohesive energies of 22 transition metals missed by 0.4 eV per atom on average, and a compound carries its elements' errors in proportion.", "The states at the Fermi level are averaged over about 0.1 eV.", "A label such as Au1 counts that element's sites, in the structure's order.", "The formation energy is relative to bcc Ba, fcc Au, α-Ga and grey Sn.", "Our list of phases has no other structure of this formula, so none was compared.", "r²SCAN puts grey tin, the reference for Sn, about 0.1 eV per atom too far below white tin, the metal (against the real difference in Mehl et al., arXiv:2010.07168). So a metal's formation energy can be about 0.1 eV too high for each Sn atom, as our fit to measured intermetallics also finds, with a wide scatter. That changes its energy above the hull only where elemental Sn is a competing phase."], "values": {"formation_energy_eV_per_atom": -0.633, "energy_above_hull_meV_per_atom": 0, "cohesive_energy_eV_per_atom": 3.63, "band_gap_eV": 0.0, "states_at_fermi_level_per_eV_per_atom": 0.54, "unenhanced_sommerfeld_coefficient_mJ_per_K2_per_mol_of_atoms": 1.27, "density_g_per_cm3": 9.75, "volume_Å3_per_atom": 24.51, "magnetic_order": "none", "formation_energy_with_spin_orbit_eV_per_atom": -0.644, "band_gap_with_spin_orbit_eV": 0.0, "states_at_fermi_level_with_spin_orbit_per_eV_per_atom": 0.52, "dimensions_of_bonding": 3, "is_polar": false, "nearest_neighbours_Å": {"Au–Ga": 2.6, "Au–Sn": 2.88, "Ba–Au": 3.51}, "neighbours": {"Ba": "8 Au (4 at 3.51 and 4 at 3.59 Å), 5 Ga (4 at 3.66 and 1 at 3.72 Å) and 4 Sn at 3.67 Å", "Au1": "4 Ga at 2.66 Å, 4 Au at 3.38 Å and 4 Ba at 3.51 Å", "Au2": "1 Ga at 2.60 Å, 4 Sn at 2.88 Å and 4 Ba at 3.59 Å", "Ga": "5 Au (1 at 2.60 and 4 at 2.66 Å) and 5 Ba (4 at 3.66 and 1 at 3.72 Å)", "Sn": "4 Au at 2.88 Å, 4 Sn at 3.38 Å and 4 Ba at 3.67 Å [distorted cuboctahedron]"}, "lowest_mixture_of_other_formulas": [{"formula": "BaAu2Ga2", "space_group": "P4/nmm", "share_of_atoms": 0.5, "formation_energy_eV_per_atom": -0.625, "structure_is_by_analogy": true}, {"formula": "BaAu2Sn2", "space_group": "P4/nmm", "share_of_atoms": 0.5, "formation_energy_eV_per_atom": -0.641}], "energy_above_that_mixture_meV_per_atom": 0}, "structure": {"origin_choice": 2, "cell": {"a": 4.785, "c": 10.704}, "sites": [["Ba", "2c", 0.25, 0.25, 0.2394], ["Au", "2a", 0.75, 0.25, 0], ["Au", "2c", 0.25, 0.25, 0.6494], ["Ga", "2c", 0.25, 0.25, 0.892], ["Sn", "2b", 0.75, 0.25, 0.5]], "relaxed_in": "r²SCAN", "before_relaxation": {"source": "a calculated one from the Open Quantum Materials Database", "space_group": "P4/nmm", "origin_choice": 2, "cell": {"a": 4.847, "c": 10.787}, "sites": [["Ba", "2c", 0.25, 0.25, 0.2379], ["Au", "2a", 0.75, 0.25, 0], ["Au", "2c", 0.25, 0.25, 0.6478], ["Ga", "2c", 0.25, 0.25, 0.8907], ["Sn", "2b", 0.75, 0.25, 0.5]]}}, "notes_on_the_results": {"notes": ["The relaxed crystal is itself among the listed phases, one from OQMD.", "No lower state came from starting with parallel spins."]}, "run_times": {"relaxation_and_ground_state": ["The learned potential PET-MAD, first guess at the structure, which DFT may not use (10 atoms): 11 s on 4 vCPUs (AMD EPYC).", "Our DFT code, r²SCAN single point, 5 runs (10 atoms): from 7 s (128 k-points, light settings) to 15 s (384 k-points) on 4 vCPUs (AMD EPYC), summing to 64 s.", "Our DFT code, r²SCAN relaxation (10 atoms, 192 k-points, 4 steps): 9 s on 16 vCPUs (AMD EPYC).", "Our DFT code, r²SCAN single point with band energies (10 atoms, 192 k-points, bands at 93 k-points): 13 s on 16 vCPUs (AMD EPYC).", "Our DFT code, r²SCAN single point with density of states (10 atoms, 72 k-points, 576-point k-mesh for the density of states): 18 s on 4 vCPUs (AMD EPYC).", "Our DFT code, r²SCAN+SOC single point with density of states (10 atoms, 72 k-points, 576-point k-mesh for the density of states): 27 s on 16 vCPUs (AMD EPYC).", "Together these used 19 vCPU-minutes."]}}